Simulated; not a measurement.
{"formula": "HfOsBe4", "space_group": "F-43m", "property": "relaxed structure and formation energy", "method": {"name": "r²SCAN", "program": "dft", "known_error": "On alloys and other crystals with few anions or none in our tests, it missed measured formation enthalpies by 0.05 eV per atom and volumes by 1.5% on average. Its competing phases and elements may have used any of our builds. Put on one zero, their energies agreed within 0.13 meV per atom in nine of ten, but about one magnetic run in fifty ended in another state."}, "notes": ["A learned potential took the relaxation's first steps, and DFT finished it. No distortion of lower symmetry was looked for, except any that an order of spins or orbitals brings, so the crystal may be unstable against one.", "The values with spin–orbit coupling rest on a further run, with no atom moved. All the others leave it out.", "The hull is built from a list of measured and predicted phases of these elements, in the same method. Most of those were relaxed by a learned potential and then loosely by DFT, which in a few left the potential's cell as it was.", "In our tests the cohesive energies of 22 transition metals missed by 0.4 eV per atom on average, and a compound carries its elements' errors in proportion.", "The formation energy is relative to hcp Hf, hcp Os and hcp Be.", "Our list of phases has no other structure of this formula, so none was compared.", "Its two gaps alone don't show whether spin–orbit coupling has inverted the bands.", "In an intermetallic compound, boride, carbide or silicide of a transition metal, the gap in r²SCAN can be too wide as well as too narrow."], "caution": "Some of these results are doubtful; see the notes after them.", "structure": {"cell": {"a": 6.389}, "sites": [["Hf", "4a", 0, 0, 0], ["Os", "4c", 0.25, 0.25, 0.25], ["Be", "16e", 0.6237, 0.6237, 0.6237]], "relaxed_in": "r²SCAN", "before_relaxation": {"source": "a calculated one from the Open Quantum Materials Database", "space_group": "F-43m", "cell": {"a": 6.403}, "sites": [["Hf", "4a", 0, 0, 0], ["Os", "4c", 0.25, 0.25, 0.25], ["Be", "16e", 0.6237, 0.6237, 0.6237]]}}, "values": {"formation_energy_eV_per_atom": -0.522, "energy_above_hull_meV_per_atom": 0, "cohesive_energy_eV_per_atom": 5.47, "band_gap_eV": 0.28, "gap_is_direct": true, "least_direct_gap_eV": 0.28, "density_g_per_cm3": 10.31, "volume_Å3_per_atom": 10.86, "magnetic_order": "none", "formation_energy_with_spin_orbit_eV_per_atom": -0.525, "band_gap_with_spin_orbit_eV": 0.21, "least_direct_gap_with_spin_orbit_eV": 0.27, "dimensions_of_bonding": 3, "is_polar": false, "nearest_neighbours_Å": {"Be–Be": 2.23, "Hf–Be": 2.65, "Os–Be": 2.65}, "neighbours": {"Hf": "12 Be at 2.65 Å and 4 Os at 2.77 Å", "Os": "12 Be at 2.65 Å and 4 Hf at 2.77 Å", "Be": "6 Be (3 at 2.23 and 3 at 2.28 Å), 3 Os at 2.65 Å and 3 Hf at 2.65 Å [icosahedron]"}, "lowest_mixture_of_other_formulas": [{"formula": "Hf2Be17", "space_group": "R-3m", "share_of_atoms": 0.447, "formation_energy_eV_per_atom": -0.245, "structure_is_from": "the Materials Project"}, {"formula": "Os3Be17", "space_group": "Im-3", "share_of_atoms": 0.314, "formation_energy_eV_per_atom": -0.287, "structure_is_from": "the Materials Project"}, {"formula": "HfOs", "space_group": "Pm-3m", "share_of_atoms": 0.239, "formation_energy_eV_per_atom": -0.773, "structure_is_from": "the Materials Project"}], "energy_above_that_mixture_meV_per_atom": -138}, "notes_on_the_results": {"notes": ["With a gap as narrow as this crystal's, r²SCAN can put the wrong valley lowest, as it does in Ge.", "The relaxed crystal is itself among the listed phases, one from OQMD.", "No moments survive from a start with parallel spins.", "The band gap is direct, at W."]}, "run_times": {"relaxation_and_ground_state": ["The learned potential PET-MAD, first guess at the structure, which DFT may not use (6 atoms): 18 s on 4 vCPUs (Intel Xeon).", "r²SCAN single point, 3 runs (6 atoms): from 7 s (5×5×5 k-mesh, spin-polarised) to 13 s (8×8×8 k-mesh) on 4 vCPUs (Intel Xeon), summing to 29 s.", "r²SCAN relaxation (6 atoms, 5×5×5 k-mesh, 5 steps): 9 s on 4 vCPUs (Intel Xeon).", "r²SCAN single point with band energies, 2 runs (6 atoms, 7×7×7 k-mesh): 8 s (bands at 72 k-points) and 10 s (bands at 6 k-points) on 4 vCPUs (Intel Xeon).", "r²SCAN+SOC single point with band energies (6 atoms, 6×6×6 k-mesh, bands at 8 k-points): 18 s on 4 vCPUs (Intel Xeon).", "r²SCAN+SOC single point with band energies (6 atoms, 6×6×6 k-mesh, with a search for the band edges over many further k-points): 5 s on 16 vCPUs (Intel Xeon).", "Together these used 7.5 vCPU-minutes."]}}